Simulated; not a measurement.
{"formula": "C16H11NO3", "space_group": "P-1", "property": "relaxed structure and formation energy", "method": {"name": "r²SCAN+rVV10", "program": "dft", "known_error": "On molecular and organic crystals with hydrogen in our tests, none with a Hubbard U, it put 14 formation energies 0.1 eV per atom below their measured enthalpies, and made volumes 5% too small, on average. Its competing phases and elements may have used any of our builds. Put on one zero, their energies agreed within 0.13 meV per atom in nine of ten, but about one magnetic run in fifty ended in another state."}, "notes": ["The hull is built from a list of measured and predicted phases of these elements, in the same method. Most of those were relaxed by a learned potential and then loosely by DFT, which in a few left the potential's cell as it was.", "The formation energy leaves out zero-point energy, which matters with so much hydrogen, and in our tests those of compounds rich in N–H bonds lay 0.06 to 0.19 eV per atom below their measured enthalpies.", "The cohesive energy is relative to free atoms, and not to free molecules.", "An organic compound can lie far above the hull and still keep, since its bonds change only over high barriers.", "The groups are judged by their atoms' distances, and leave out bonds to metals.", "A label such as C1 counts that element's sites, in the structure's order.", "The formation energy is relative to graphite, H₂ molecules, O₂ molecules and N₂ molecules.", "Our list of phases has no other structure of this formula, so none was compared.", "In a crystal of molecules, the gap in r²SCAN+rVV10 was typically 35 to 45% narrower than by G₀W₀ in our tests."], "structure": {"cell": {"a": 6.977, "b": 8.485, "c": 10.198, "alpha": 92.15, "beta": 95.96, "gamma": 98.35}, "sites": [["C", "2i", 0.0001, 0.4426, 0.1983], ["C", "2i", 0.0865, 0.2418, 0.8214], ["C", "2i", 0.0832, 0.7168, 0.1382], ["C", "2i", 0.1233, 0.5598, 0.1447], ["C", "2i", 0.1684, 0.5131, 0.7569], ["C", "2i", 0.2125, 0.359, 0.7677], ["C", "2i", 0.1961, 0.8529, 0.5582], ["C", "2i", 0.2276, 0.7328, 0.4701], ["C", "2i", 0.2455, 0.8075, 0.0796], ["C", "2i", 0.3095, 0.0634, 0.2383], ["C", "2i", 0.3457, 0.9218, 0.6523], ["C", "2i", 0.3617, 0.9665, 0.1253], ["C", "2i", 0.3658, 0.6842, 0.0348], ["C", "2i", 0.4108, 0.6848, 0.4739], ["C", "2i", 0.4387, 0.2454, 0.4333], ["C", "2i", 0.4706, 0.1275, 0.3416], ["H", "2i", 0.0306, 0.3211, 0.2041], ["H", "2i", 0.0537, 0.8898, 0.557], ["H", "2i", 0.1175, 0.1216, 0.8331], ["H", "2i", 0.109, 0.675, 0.4001], ["H", "2i", 0.2689, 0.6025, 0.7162], ["H", "2i", 0.2957, 0.2824, 0.4283], ["H", "2i", 0.3467, 0.33, 0.7351], ["H", "2i", 0.3172, 1.0133, 0.7212], ["H", "2i", 0.3511, 0.4422, 0.0705], ["H", "2i", 0.4339, 0.5901, 0.4055], ["H", "2i", 0.5134, 0.9821, 0.1071], ["O", "2i", 0.1433, 0.0908, 0.2422], ["O", "2i", 0.2302, 0.9441, 0.0077], ["O", "2i", 0.4962, 0.2908, 0.0306], ["N", "2i", 0.2949, 0.5458, 0.0874]], "relaxed_in": "r²SCAN+rVV10", "before_relaxation": {"source": "a measured one from the Crystallography Open Database", "space_group": "P-1", "cell": {"a": 7.054, "b": 8.553, "c": 10.482, "alpha": 93.4, "beta": 95.48, "gamma": 98.8}, "sites": [["C", "2i", 0.003, 0.4474, 0.1961], ["C", "2i", 0.0787, 0.2388, 0.8196], ["C", "2i", 0.0878, 0.719, 0.1389], ["C", "2i", 0.1251, 0.5629, 0.1436], ["C", "2i", 0.1619, 0.5074, 0.7576], ["C", "2i", 0.2037, 0.3542, 0.7666], ["C", "2i", 0.2042, 0.8543, 0.5625], ["C", "2i", 0.2369, 0.7388, 0.4724], ["C", "2i", 0.2491, 0.8079, 0.0804], ["C", "2i", 0.3119, 0.0691, 0.2321], ["C", "2i", 0.3501, 0.9187, 0.6581], ["C", "2i", 0.3629, 0.968, 0.1222], ["C", "2i", 0.366, 0.6837, 0.0353], ["C", "2i", 0.4158, 0.6891, 0.4771], ["C", "2i", 0.4375, 0.2462, 0.4279], ["C", "2i", 0.4702, 0.1312, 0.3353], ["H", "2i", 0.027, 0.3392, 0.1993], ["H", "2i", 0.076, 0.889, 0.5616], ["H", "2i", 0.105, 0.1316, 0.8309], ["H", "2i", 0.133, 0.69, 0.4037], ["H", "2i", 0.244, 0.584, 0.7175], ["H", "2i", 0.311, 0.284, 0.4218], ["H", "2i", 0.316, 0.323, 0.737], ["H", "2i", 0.33, 0.997, 0.7233], ["H", "2i", 0.351, 0.454, 0.0743], ["H", "2i", 0.44, 0.601, 0.4102], ["H", "2i", 0.4973, 0.9799, 0.105], ["O", "2i", 0.149, 0.0994, 0.2345], ["O", "2i", 0.2312, 0.9398, 0.0076], ["O", "2i", 0.4974, 0.2927, 0.0289], ["N", "2i", 0.2945, 0.5473, 0.0857]]}}, "values": {"formation_energy_eV_per_atom": -0.124, "energy_above_hull_meV_per_atom": 256, "cohesive_energy_eV_per_atom": 5.36, "band_gap_eV": 2.43, "gap_is_direct": false, "least_direct_gap_eV": 2.53, "density_g_per_cm3": 1.48, "volume_Å3_per_atom": 9.57, "magnetic_order": "none", "covalent_groups_of_non_metals_per_formula_unit": {"C16H11NO3": 1}, "dimensions_of_bonding": 0, "is_polar": false, "nearest_neighbours_Å": {"H–N": 1.03, "C–H": 1.08, "C–O": 1.22, "C–C": 1.38}, "neighbours": {"C1, C2, C5, C6, C7, C8, C11, C14 and C15": "1 H at 1.08 to 1.09 Å and 2 C at 1.38 to 1.40 Å (C–C–C 117 to 122°)", "C3 and C16": "3 C at 1.38 to 1.48 Å", "C4": "2 C at 1.38 and 1.40 Å and 1 N at 1.40 Å", "C9": "1 O at 1.41 Å and 3 C (1 at 1.47, 1 at 1.50 and 1 at 1.52 Å)", "C10": "1 O at 1.22 Å and 2 C at 1.48 and 1.50 Å", "C12": "1 H at 1.08 Å, 1 O at 1.42 Å and 2 C at 1.50 Å", "C13": "1 O at 1.23 Å, 1 N at 1.36 Å and 1 C at 1.52 Å", "H1, H2, H3, H4, H5, H6, H7, H8, H10 and H11": "1 C at 1.08 to 1.09 Å", "H9": "1 N at 1.03 Å, facing 1 O at 1.81 Å (N–H···O 167°)", "O1 and O3": "1 C at 1.22 to 1.23 Å", "O2": "2 C at 1.41 and 1.42 Å (64° apart)", "N": "1 H at 1.03 Å and 2 C at 1.36 and 1.40 Å (C–N–C 111°)"}, "lowest_mixture_of_other_formulas": [{"formula": "C", "share_of_atoms": 0.5}, {"formula": "NH3·H2O", "space_group": "Pbca", "share_of_atoms": 0.226, "formation_energy_eV_per_atom": -0.675}, {"formula": "H2O", "space_group": "R-3", "share_of_atoms": 0.194, "formation_energy_eV_per_atom": -1.067, "structure_is_from": "the Materials Project"}, {"formula": "CH4", "space_group": "I-43m", "share_of_atoms": 0.081, "formation_energy_eV_per_atom": -0.258, "structure_is_from": "the Materials Project"}], "energy_above_that_mixture_meV_per_atom": 256}, "measured": ["Measured at 100 K: a = 7.054 Å, b = 8.553 Å, c = 10.482 Å, α = 93.40°, β = 95.48° and γ = 98.80° (Schulz et al., Organic letters, 2007; COD 1505375). The relaxed volume is 4.4% smaller. In the measured cell, the relaxed fractional coordinates put every atom but H within 0.12 Å of its measured place, and every H within 0.22 Å. A measured place of H is often rough, above all where it was found with X-rays, which hardly see H and put it too near the atom that it is bonded to."], "notes_on_the_results": {"notes": ["DFT reaches this structure both by itself and after a learned potential has taken the relaxation's first steps. No distortion of lower symmetry was looked for, except any that an order of spins or orbitals brings, so the crystal may be unstable against one.", "The strongest bonds, judged by their lengths, form separate C₁₆H₁₁O₃N groups, and the shortest contact between those is H–O at 1.81 Å. Between atoms other than H it is O–N at 2.82 Å.", "No moments survive from a start with parallel spins.", "The band gap is indirect, from the zone-boundary point k = (0, 0.5, −0.5) to the zone-boundary point k = (0.5, −0.5, 0). The least direct gap lies at a point near k = (−0.1, 0.24, 0.2). Here k is in the reciprocal axes of the conventional cell."]}, "run_times": {"relaxation_and_ground_state": ["The learned potential PET-MAD, first guess at the structure, which DFT may not use (62 atoms): 62 s on 4 vCPUs (AMD EPYC).", "r²SCAN+rVV10 single point, 2 runs (62 atoms, 18 k-points, spin-polarised): 18 to 23 s each on 16 vCPUs (Intel Xeon).", "r²SCAN+rVV10 relaxation, 4 runs (62 atoms): from 14 s (18 k-points, 2 steps) to 39 s (18 k-points, 14 steps) on 16 vCPUs (Intel Xeon), summing to 1.8 min.", "r²SCAN+rVV10 single point with band energies, 2 runs (62 atoms, 18 k-points): 31 s (bands at 53 k-points) and 60 s (bands at 95 k-points) on 16 vCPUs (Intel Xeon).", "Together these used 67 vCPU-minutes."]}}